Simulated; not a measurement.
{"formula": "ZnGeAs2", "space_group": "I-42d", "property": "relaxed structure and ground state", "method": {"name": "r²SCAN+D4", "program": "dft", "in_general": "The crystal is relaxed with density functional theory in a plane-wave PAW code, using r²SCAN+D4, with spin. That is r²SCAN, a meta-GGA functional, with the D4 correction for dispersion forces. DFT starts from a learned potential's guess (PET-MAD or PET-OMat) where that lies near the starting structure, and from the starting structure too where the guess goes far. A few collinear magnetic orders are tried wherever a moment survives, and the relaxation keeps the starting symmetry unless such an order lowers it. All this is at 0 K, for perfectly ordered crystals, without zero-point energy, spin–orbit coupling or a Hubbard U. D4 adds an attraction between pairs of atoms, whose strength goes by their elements, their numbers of neighbours and their estimated charges, and a term for triples. For many elements the pairs' strength can change abruptly with the number of neighbours, which put steps of up to 40 meV per atom in the energies of their measured crystals as we scaled the cells. Such steps turned up with Be, Na, Mg, K, Ca, Cr, Mn, Fe, Co, Ni, Rb, Sr, Tc, Ru, Pd, In, Sn, Cs, Ba, Eu, Re, Os, Tl and Pb, though seldom with some of them. Smaller ones, of up to about 7 meV per atom, also turned up with some of the other elements, most often Mo and W."}, "structure": {"cell": {"a": 5.652, "c": 11.156}, "sites": [["Zn", "4a", 0, 0, 0], ["Ge", "4b", 0, 0, 0.5], ["As", "8d", 0.2508, 0.25, 0.125]], "relaxed_in": "r²SCAN+D4", "starting_structure": "a measured one from the Crystallography Open Database", "before_relaxation": {"space_group": "I-42d", "cell": {"a": 5.67, "c": 11.15}, "sites": [["Zn", "4a", 0, 0, 0], ["Ge", "4b", 0, 0, 0.5], ["As", "8d", 0.264, 0.25, 0.125]]}}, "values": {"volume_Å3_per_atom": 22.27, "density_g_per_cm3": 5.37, "formation_energy_eV_per_atom": -0.225, "band_gap_eV": 0.68, "least_direct_gap_eV": 0.68, "magnetic_order": "none"}, "measured": ["Measured at an unlisted temperature: a = 5.670 Å and c = 11.150 Å (Pfister, Acta Crystallographica 11, 221, 1958; COD 2310650). The relaxed volume is 0.6% smaller. In the measured cell, the relaxed fractional coordinates put every atom within 0.08 Å of its measured place."], "notes_on_the_results": {"notes": ["Relaxed ZnGeAs₂: space group I-42d, 8 atoms in the primitive cell, 22.27 Å³ per atom, 5.37 g/cm³", "Neighbours: Zn has 4 As at 2.44 Å [ZnAs₄ tetrahedron]. Ge has 4 As at 2.43 Å [GeAs₄ tetrahedron]. As has 2 Ge at 2.43 Å and 2 Zn at 2.44 Å. The shortest Zn–Zn distance is 3.97 Å, Zn–Ge 3.97 Å and Ge–Ge 3.97 Å.", "Formation energy: −0.225 eV per atom, from hcp Zn (space group P6_3/mmc), Ge (space group Fd-3m) and grey As (space group R-3m).", "Magnetism: no moments survive from a start with parallel spins.", "Band gap (r²SCAN+D4): 0.68 eV, direct, at Γ."]}, "run_times": {"this_calculation": ["r²SCAN+D4 single point, 3 runs (8 atoms): from 19 s (75 k-points, spin-polarised) to 36 s (256 k-points) on 4 vCPUs (Intel Xeon), summing to 84 s.", "r²SCAN+D4 relaxation (8 atoms, 5×5×5 k-mesh, 4 steps): 2.5 min on 4 vCPUs (Intel Xeon).", "r²SCAN+D4 single point with band energies, 2 runs (8 atoms, 147 k-points): 15 s (bands at 13 k-points) and 52 s (bands at 70 k-points) on 4 vCPUs (Intel Xeon).", "Together these used 20 vCPU-minutes."]}}